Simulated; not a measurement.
{"step": "CoH(PF3)2* → CoH(PF3)* + PF3*", "face": "CoSi₂(110)", "about": "Part of a network of reactions for the thermal atomic layer deposition of CoSi2 on itself. The slab was cut from the crystal at rev-vdW-DF2's lattice (a = 5.349 Å), and is 7.6 Å thick, with its lowest 60% of atoms held and Co and Si outermost. In rev-vdW-DF2 its surface energy is 16% above that of the lowest face that was tried, (111), at chemical potentials midway between those of the film's equilibria with its two neighbouring solids. In rev-vdW-DF2's tests of this slab with Cl, CO and an adatom, a finer k-mesh than the energies' moved an energy of adsorption by up to 0.03 eV (1.8%), a wider cell (where the site was the same) by 0.02 eV (1.3%), and more held layers by 0.03 eV (1.8%), where the percentages are of those energies' mean size.", "method": "Plane-wave PAW DFT in our DFT code. rev-vdW-DF2 made the structures and vibrations, from starts that learned potentials proposed, and r²SCAN+rVV10, optB88-vdW and RPBE are single points on those structures. optB88-vdW is close kin to rev-vdW-DF2, so their agreement shows little, and RPBE has no dispersion, so it binds large fragments too weakly. A star marks what is adsorbed. Each fragment is alone in its cell on a clean face, where a film that grows is crowded and rough. Energies are electronic, with no zero-point energy unless they say so. The slab is Co30Si60, with its lowest 54 atoms held, in a cell of 1.21 nm² by 25 Å, with a dipole correction. Its k-mesh is 2×2 shifted for structures and 3×3 shifted for energies, which are extrapolated from a Gaussian smearing of 0.2 eV. Each energy had a search for lower electronic states. rev-vdW-DF2's also tested for a magnet, and the other methods have spin only where it found one. Wavenumbers are with the slab held still, so by the reduced mass the stretch of a bond to one of its atoms is too low, by up to about half where that atom is much the lighter. Reactants and products are each at their lowest found, and apart, from runs that aren't among those timed here. Atoms count as bonded within 1.22 times the sum of their covalent radii plus 0.1 Å, and hollows of different stacking aren't told apart.", "search": "The learned potential PET-MAD began 18 scans and 40 guesses with the bonds half made, and refined the lowest, which it also tried at 24 other places. Another learned potential climbed from 32 copies of the lowest tops. DFT tried 2 of the lowest paths, and a lower one may exist. Moves between sites and conformers are taken to be faster than the step. One calculator jumped between all these structures, which is the likely cause of any warning on its trajectory's energy.", "known_errors": ["Against 15 barriers of small molecules on Ru, Rh, Ir and NiAl, derived from measurements (three are those of functionals that match molecular beams, one of them RPBE), the mean absolute error was 0.41 eV (46% of the mean size) in rev-vdW-DF2, 0.50 (55%) in r²SCAN+rVV10, 0.35 (39%) in optB88-vdW and 0.16 (18%) in RPBE. On average rev-vdW-DF2 put the 7 from the gas 0.56 eV (77%) too low, the 5 splittings on the surface 0.29 eV (31%) too low and the 3 recombinations 0.28 eV (22%) too high. In rev-vdW-DF2, 29 differences between them of over 0.2 eV (0.87 on average) were 58% off, and 86% had the right sign. So rev-vdW-DF2 missed our pass mark (0.2 eV and 25%, with differences under 50% off and 85% right in sign). RPBE met it. Trends between faces are barely tested. No measured case had a halogen, a precursor or a large ligand, or was on Mo or a silicide.", "In all 26 whole reactions that were checked against tabulated enthalpies (of metal halides, carbonyls and RuO₄), all four methods put the way from the gaseous precursor to the film too far uphill, by a mean 1.6 to 1.9 eV a molecule (47% to 57% of the mean size). Their spread doesn't show this error, and how it's shared among the steps is unknown.", "A random 162 steps were searched again on PET-MAD alone, about three times as hard and from another seed. In rev-vdW-DF2 its top was over 0.1 eV lower (about 14% of a typical barrier) in 24, and that much higher in 11. Only 10 of the lower ones were converged saddles that lead to the products, and those were at most 0.5 eV lower.", "As a test of the program alone, VASP made r²SCAN+rVV10 single points on the same structures for 1099 steps of smaller fragments without spin. Its barriers differed from our DFT code's by a mean 0.004 eV (0.6% of their mean size), and by at most 0.03."], "outcome": "The top is a saddle that was converged on DFT's forces, with a negative curvature along its mode. DFT relaxations from its two sides gave the structures before and after it. Those could stop at 0.05 eV/Å, so either may be a shelf and no true minimum.", "top_above_the_reactants_eV": {"rev-vdW-DF2": 0.71, "r²SCAN+rVV10": 0.83, "optB88-vdW": 0.74, "RPBE": 0.79, "range": "0.12 eV, 16% of their mean size (0.12 eV without RPBE)"}, "reaction_energy_eV": {"rev-vdW-DF2": -0.86, "r²SCAN+rVV10": -0.99, "optB88-vdW": -0.72, "RPBE": -0.82, "range": "0.27 eV, 32% of their mean size (0.27 eV without RPBE)", "signs": "agree"}, "rates": {"about": "By transition-state theory, at kT/h over the highest in free energy of the top and the two sides, with no tunnelling, diffusion or count of equivalent paths. Where two fragments meet, a constant is per site, and is to be multiplied by both coverages. The adsorbate's atoms vibrate harmonically on a rigid slab, with imaginary modes and those under 50 cm⁻¹ raised to that, which understates the entropy of what is loosely bound.", "°C": [200, 300, 400], "forward": {"rev-vdW-DF2_zero_point_change_to_the_top_eV": -0.04, "rev-vdW-DF2_prefactor_over_the_top_at_300_°C_per_s": "6.7e+12", "log10_rate_constant_per_s": {"rev-vdW-DF2": [5.6, 6.9, 7.8], "r²SCAN+rVV10": [4.3, 5.9, 6.9], "optB88-vdW": [5.3, 6.6, 7.6], "RPBE": [4.7, 6.2, 7.2], "range": [1.3, 1.0, 0.9], "range_without_RPBE": [1.3, 1.0, 0.9]}}, "backward": {"rev-vdW-DF2_zero_point_change_to_the_top_eV": -0.02, "rev-vdW-DF2_prefactor_over_the_top_at_300_°C_per_s": "3.1e+12", "log10_rate_constant_per_s": {"rev-vdW-DF2": [-4.1, -1.2, 0.8], "r²SCAN+rVV10": [-6.7, -3.3, -1.0], "optB88-vdW": [-2.9, -0.2, 1.7], "RPBE": [-4.5, -1.5, 0.6], "range": [3.8, 3.1, 2.7], "range_without_RPBE": [3.8, 3.1, 2.7]}}}, "in_rev-vdW-DF2": {"apart": {"CoH(PF3)2*": "Co to 2 Co and 2 Si; H to 1 Co", "CoH(PF3)*": "Co to 3 Co and 6 Si; H to 1 Co and 1 Si", "PF3*": "P to 1 Co"}, "along_the_path": {"before": {"eV_against_the_top_on_the_structures_mesh": -0.1, "parting_Co1–P7_Å": 2.08, "bonded": "Co to 1 Co and 3 Si; H to 1 Si"}, "top": {"eV_against_the_top_on_the_structures_mesh": 0.0, "parting_Co1–P7_Å": 2.15, "bonded": "Co to 1 Co and 3 Si; P to 1 Co; H to 1 Si"}, "after": {"eV_against_the_top_on_the_structures_mesh": -1.18, "parting_Co1–P7_Å": 3.65, "bonded": "Co to 1 Co and 4 Si; P to 1 Co; H to 1 Si"}}, "at_the_top": {"bonds_to_the_slab_Å": {"Co1–Si(s)": [2.46, 2.48, 2.82], "Co1–Co(s)": [2.56], "P7–Co(s)": [2.53], "H10–Si(s)": [1.81]}, "own_bonds_Å": {"Co1–P3": 2.08, "F2–P3": 1.58, "P3–F4": 1.59, "P3–F5": 1.58, "Co1–P7": 2.15, "F6–P7": 1.6, "P7–F8": 1.61, "P7–F9": 1.58, "Co1–H10": 1.57}, "bader_charge_e": -0.47, "bader_charges_e": {"Co1": 0.04, "F2": -0.79, "P3": 2.35, "F4": -0.81, "F5": -0.79, "F6": -0.79, "P7": 2.25, "F8": -0.8, "F9": -0.8}, "work_function_eV": {"clean": 5.09, "with_it": 5.45}, "d_band_centre_of_the_bonded_atoms_when_clean_eV": -1.17, "largest_move_of_a_slab_atom_Å": 0.13, "wavenumbers_cm-1": "66i 29 38 48 49 56 83 88 126 152 191 198 228 261 310 331 352 362 375 483 493 532 724 748 757 778 809 834 841 1514", "structure_Å": "Co1 0.00 0.00 1.39; F2 -0.86 -2.09 3.65; P3 -1.16 -0.70 2.98; F4 -2.73 -0.89 2.80; F5 -1.23 0.18 4.29; F6 1.59 -0.35 3.87; P7 1.72 0.56 2.56; F8 3.32 0.54 2.68; F9 1.50 1.97 3.24; H10 -0.54 1.47 1.58; Co(s) 2.07 0.71 0.06; Si(s) -1.00 -2.25 0.02; Si(s) 1.39 -1.50 0.02; Si(s) 0.16 2.06 0.02"}}, "run_times": ["a search for a fragment's poses with the learned potential PET-MAD (100 atoms): 1,048 s on 16 vCPUs (AMD EPYC).", "a search for a step's saddles with the learned potential PET-MAD (100 atoms): 3,060 s on 16 vCPUs (AMD EPYC).", "rev-vdW-DF2 search for a saddle and its ends in our DFT code, with the learned potential PET-MAD choosing the steps, 2 runs (100 atoms): 637 to 1,047 s each on 16 vCPUs (AMD EPYC).", "rev-vdW-DF2 relaxation of a slab in our DFT code (90 atoms): 25 s on 16 vCPUs (AMD EPYC).", "rev-vdW-DF2 single point on a slab in our DFT code, with a search for lower electronic states, 3 runs (90 to 100 atoms): 59 to 470 s each on 16 vCPUs (AMD EPYC, Intel Xeon).", "r²SCAN+rVV10 single point on a slab in our DFT code, with a search for lower electronic states, 2 runs (90 to 100 atoms): 132 to 419 s each on 16 vCPUs (AMD EPYC, Intel Xeon).", "optB88-vdW single point on a slab in our DFT code, with a search for lower electronic states, 2 runs (90 to 100 atoms): 69 to 154 s each on 16 vCPUs (Intel Xeon).", "RPBE single point on a slab in our DFT code, with a search for lower electronic states, 2 runs (90 to 100 atoms): 38 to 107 s each on 16 vCPUs (AMD EPYC, Intel Xeon).", "searches for saddles and their ends with a learned potential, and not DFT (100 atoms): 29 s on one shared H100.", "rev-vdW-DF2 force constants of an adsorbate by finite differences in our DFT code, 2 runs (100 atoms): 428 to 524 s each on 16 vCPUs (AMD EPYC, Intel Xeon)."]}